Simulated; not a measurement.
{"formula": "HgBeS2", "space_group": "Cm", "property": "Bader charges", "method": {"name": "r²SCAN, with Bader's analysis of the density", "program": "our DFT code", "known_error": "In our tests on over 100 crystals, our DFT code's and VASP's mean charges of an element differed by 0.01 e in the median, and by about 0.3 e at most, in perchlorates, where our DFT code's match a calculation with all the electrons."}, "notes": ["Sites are numbered by element in the order of the structure's list, and are given only where an element's atoms differ by 0.05 e or more.", "A Bader charge is not an oxidation state: in a salt it's usually smaller, and in an alloy it also counts how the atoms share the space.", "Our own script averages the atoms' charges, and gives any maximum of the density on a bond between two like atoms of a non-metal or metalloid to those atoms.", "The values leave out spin–orbit coupling.", "The remaining notes are on the crystal's structure and ground state.", "The gap in r²SCAN is typically 20 to 30% too narrow, by our tests."], "values": {"mean_charges_e": {"Hg": 0.59, "Be": 1.68, "S": -1.14}, "charges_of_unlike_sites_e": {"S1": -1.12, "S2": -0.91, "S3": -1.16, "S4": -1.34}, "mean_basin_volumes_Å3": {"Hg": 22.9, "Be": 2.1, "S": 26.1}}, "structure": {"cell": {"a": 12.43, "b": 3.705, "c": 6.781, "beta": 98.11}, "sites": [["Hg", "2a", 0, 0, 0], ["Hg", "2a", 0.2387, 0, 0.713], ["Be", "2a", 0.4894, 0, 0.4629], ["Be", "2a", 0.7501, 0, 0.2336], ["S", "2a", 0.2088, 0, 0.075], ["S", "2a", 0.4451, 0, 0.7473], ["S", "2a", 0.66, 0, 0.4761], ["S", "2a", 0.9224, 0, 0.3217]], "relaxed_in": "r²SCAN", "starting_structure": "a calculated one from the Alexandria database"}, "ground_state": {"method": "r²SCAN", "program": "our DFT code", "energy_above_hull_meV_per_atom": 78, "magnetic_order": "none"}, "run_times": {"this_property": ["Our DFT code, r²SCAN single point with Bader charges (8 atoms, 270 k-points): 23 s on 4 vCPUs (AMD EPYC)."]}}